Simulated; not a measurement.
{"formula": "Ta4C3N", "space_group": "Pm-3m", "property": "dilute substitutional solute", "of": {"solute": "S"}, "method": {"name": "r²SCAN supercell, relaxed in a fixed cell and corrected for its strain", "program": "dft", "known_error": "In pure non-magnetic metals, plain r²SCAN missed 22 measured heats of solution by 0.13 eV on average and up to 0.5, 32 changes of volume by 0.6 Å³ and up to 3.8, with transition metals' the worst, and 18 bindings with a vacancy by 0.07 eV and up to 0.2, and all three heats at saturation were 0.3 to 0.7 eV too high; no compound was checked."}, "notes": ["One atom of S took the place of one of N or C or Ta in a supercell of 72 atoms that repeats every 9.9 Å, and the atoms were relaxed in the fixed cell. Each of four unlike sites was calculated.", "No site between the atoms was calculated. Each relaxation kept its starting symmetry, so a lower form with less would have been missed. Zero-point motion and the entropy of vibrations are left out.", "Only the kinds of vacancy beside the solute were calculated, and the host's commonest may be another.", "An element's sites are numbered in the order in which the structure lists them.", "The values leave out spin–orbit coupling."], "caution": "Some of these results are doubtful; see the notes after them.", "values": {"replaces": "N", "heat_of_solution_from_its_element_eV": 0.78, "chemical_potential_of_the_replaced_atom_for_that_heat_from_its_element_eV": -1.7, "heat_of_solution_at_saturation_eV": 2.28, "change_of_volume_Å3_per_solute_atom": 11.5, "strongest_binding_with_a_neighbouring_vacancy_that_is_not_rare_at_that_chemical_potential_eV": 0.09, "that_vacancy_is_of": "N"}, "structure": {"cell": {"a": 4.445}, "sites": [["Ta", "1a", 0, 0, 0], ["Ta", "3c", 0, 0.5, 0.5], ["C", "3d", 0.5, 0, 0], ["N", "1b", 0.5, 0.5, 0.5]], "relaxed_in": "r²SCAN", "starting_structure": "an ordered model of a disordered alloy, made by putting other elements into a structure from the Materials Project or the Crystallography Open Database and relaxing it with the learned potential PET-OMat"}, "ground_state": {"method": "r²SCAN", "program": "dft", "energy_above_hull_meV_per_atom": 81, "magnetic_order": "none"}, "notes_on_the_results": {"notes": ["Its heat of solution on N is 0.78 eV, counted from orthorhombic S₈ (space group Fddd). That is for the growth of the host that favours the solute most, with a chemical potential, counted from the element at 0 K, of −1.70 eV for N, in equilibrium with solid TaN from the Materials Project and solid Ta₆C₅ (structure by analogy). It would be 1.09 eV on C, 5.17 eV on Ta2 and 5.81 eV on Ta1, in the growth that favours each. So those differences aren't site preferences. In a growth in which the host is poorest in N, the S prefers the site of N to that of C by 0.31 eV. In a growth in which the host is poorest in C, the S prefers the site of N to that of C by 0.31 eV. In a growth in which the host is poorest in Ta, the S prefers the site of N to that of C by 0.31 eV. At saturation the heat on N is 2.28 eV, with chemical potentials, counted from the elements at 0 K, of −1.49 eV for S and −1.70 eV for N, in equilibrium with solid Ta₂CS₂ from our own calculations and solid Ta₆C₅ (structure by analogy). That heat depends on how stable solid Ta₂CS₂ and solid Ta₆C₅ really are, for which only a predicted structure was used. The higher that is, the less dissolves. The host lies 81 meV per atom above its competing phases, which set the chemical potentials. Its own atoms' are on average that much higher, and one element's may be several times that, which would shift the heats.", "Relaxing moves the nearest atoms: 6 Ta by 0.24 Å outwards on average. By the cell's stress and the host's bulk modulus, each atom of S would swell the crystal by 11.5 Å³, or 104% of a mean atom's volume. For the fixed cell's strain, 0.12 eV has been taken off its energy there. For so large a misfit, larger cells changed the heats by up to 0.2 eV in our tests. No moment was put on the solute.", "Its binding energy with a vacancy of N at 4.45 Å is 0.09 eV, so they attract. There the S, which is on N, moves 0.10 Å towards the empty site. With other neighbours it is 0.62 eV for Ta2 at 2.22 Å. Each is counted from the solute and the vacancy in cells of their own, with every cell corrected for its strain. A lone vacancy takes −0.10 eV on N and 0.50 eV on Ta2, in the growth for which the heat of solution is given. A kind that takes over 0.3 eV more than the cheapest is rare, and its binding doesn't count."]}, "run_times": {"this_property": ["Choice of a supercell: 2 s on 16 vCPUs (AMD EPYC).", "r²SCAN single point, 3 runs (8 atoms, 1,458 k-points): 8 to 10 s each on 4 vCPUs (AMD EPYC), summing to 27 s.", "r²SCAN single point, 16 runs: from 26 s (72 atoms, 3×3×3 k-mesh, spin-polarised) to 4.9 min (71 atoms, 162 k-points) on 16 vCPUs (AMD EPYC), summing to 30 min.", "r²SCAN relaxation in a fixed cell, 16 runs (3×3×3 k-mesh): from 20 s (72 atoms, 5 steps) to 2.9 min (71 atoms, 9 steps) on 16 vCPUs, summing to 20 min.", "Together these used 13 vCPU-hours.", "Its runs, timed or not, include those on the perfect crystal, but not any shared ones behind its elements' energies and its competing phases."]}}